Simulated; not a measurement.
{"formula": "NaPaS3", "space_group": "R-3", "property": "relaxed structure and formation energy", "method": {"name": "r²SCAN+rVV10", "program": "dft", "known_error": "On compounds of Pa to Cm in our tests, with or without rVV10, it missed over 50 measured formation enthalpies by 0.07 to 0.08 eV per atom and 147 volumes by 2.2% on average. Its competing phases and elements may have used any of our builds. Put on one zero, their energies agreed within 0.13 meV per atom in nine of ten, but about one magnetic run in fifty ended in another state."}, "notes": ["The values with spin–orbit coupling rest on a further run, with no atom moved. All the others leave it out. With Pa to Cm we haven't tested the coupling's effect on the formation energy against measurement, and it can differ much between functionals and between programs.", "The hull is built from a list of measured and predicted phases of these elements, in the same method. Most of those were relaxed by a learned potential and then loosely by DFT, which in a few left the potential's cell as it was.", "In our tests the cohesive energies of Th to Cm missed by up to 1 eV per atom.", "The formation energy is relative to bcc Na, tetragonal Pa and orthorhombic S₈.", "Our list of phases has no other structure of this formula, so none was compared.", "Few compounds of Pa have been made, so a missing competing phase is likelier than usual.", "Protactinium has no stable isotope, so this crystal is radioactive.", "The gap in r²SCAN+rVV10 is typically 20 to 30% too narrow, by our tests.", "With spin–orbit coupling a gap in r²SCAN+rVV10 is usually too narrow, so it needn't be nearer the real one than the gap without."], "values": {"formation_energy_eV_per_atom": -1.712, "energy_above_hull_meV_per_atom": 18, "cohesive_energy_eV_per_atom": 5.16, "band_gap_eV": 2.27, "gap_is_direct": false, "least_direct_gap_eV": 2.29, "density_g_per_cm3": 4.48, "volume_Å3_per_atom": 25.98, "magnetic_order": "none", "formation_energy_with_spin_orbit_eV_per_atom": -1.727, "band_gap_with_spin_orbit_eV": 2.09, "least_direct_gap_with_spin_orbit_eV": 2.1, "dimensions_of_bonding": 3, "is_polar": false, "nearest_neighbours_Å": {"Pa–S": 2.63, "Na–S": 2.83}, "neighbours": {"Na": "6 S (3 at 2.83 and 3 at 3.04 Å) [NaS₆ octahedron, angles 74 to 107°]", "Pa": "6 S (3 at 2.63 and 3 at 2.65 Å) [PaS₆ octahedron, angles 81 to 97°]", "S": "2 Pa at 2.63 and 2.65 Å and 2 Na at 2.83 and 3.04 Å"}, "shortest_distances_of_other_pairs_Å": {"Na–Pa": 3.77}, "lowest_mixture_of_other_formulas": [{"formula": "Na3PaS4", "space_group": "P2/c", "share_of_atoms": 0.533, "formation_energy_eV_per_atom": -1.689, "structure_is_by_analogy": true}, {"formula": "Pa2S5", "space_group": "C2/c", "share_of_atoms": 0.467, "formation_energy_eV_per_atom": -1.776, "structure_is_from": "Alexandria"}], "energy_above_that_mixture_meV_per_atom": 18}, "structure": {"cell": {"a": 6.966, "c": 18.548}, "sites": [["Na", "6c", 0, 0, 0.1364], ["Pa", "6c", 0, 0, 0.3395], ["S", "18f", 0.0126, 0.3829, 0.9205]], "relaxed_in": "r²SCAN+rVV10", "before_relaxation": {"source": "a guess, made by putting other elements into another crystal's structure, and relaxing or resizing it with learned potentials", "space_group": "R-3", "cell": {"a": 6.995, "c": 19.104}, "sites": [["Na", "6c", 0, 0, 0.1372], ["Pa", "6c", 0, 0, 0.3391], ["S", "18f", 0.0124, 0.3826, 0.9227]]}}, "notes_on_the_results": {"notes": ["DFT reaches this structure both by itself and after a learned potential has taken the relaxation's first steps. No distortion of lower symmetry was looked for, except any that an order of spins or orbitals brings, so the crystal may be unstable against one.", "Through its 6 S, Na shares a face with 1 Pa, edges with 3 Na, and corners with 9 Pa. Through its 6 S, Pa shares a face with 1 Na, edges with 3 Pa, and corners with 9 Na.", "The relaxed crystal is itself among the listed phases, one built by analogy with a form of TlPaS₃.", "No moments survive from a start with parallel spins.", "The band gap is indirect, from a point near k = (0.06, 0, 1.39) to a point near k = (0, 0, 0.67). At their nearest, the two edges' k-points lie 0.25 Å⁻¹ apart. The least direct gap lies at a point near k = (0, 0, 1.12). Here k is in the reciprocal axes of the conventional cell."]}, "run_times": {"relaxation_and_ground_state": ["The learned potential PET-MAD, first guess at the structure, which DFT may not use (10 atoms): 11 s on 4 vCPUs (Intel Xeon).", "r²SCAN+rVV10 single point, 4 runs (10 atoms): from 6 s (3×3×3 k-mesh) to 19 s (50 k-points, spin-polarised) on 4 vCPUs, summing to 54 s.", "r²SCAN+rVV10 relaxation (10 atoms, 50 k-points, 6 steps): 7 s on 16 vCPUs (AMD EPYC).", "r²SCAN+rVV10 relaxation (10 atoms, 25 k-points, 4 steps): 16 s on 4 vCPUs (Intel Xeon).", "r²SCAN+rVV10 single point with band energies, 2 runs (10 atoms, 50 k-points): 11 s (bands at 33 k-points) and 12 s (bands at 41 k-points) on 4 vCPUs (AMD EPYC).", "r²SCAN+rVV10+SOC single point with band energies, 2 runs (10 atoms, 3×3×3 k-mesh): 8 s (with a search for the band edges over many further k-points) and 9 s (bands at 11 k-points) on 16 vCPUs (AMD EPYC).", "Together these used 13 vCPU-minutes."]}}